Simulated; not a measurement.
{"formula": "Rb3InI4", "space_group": "Cmmm", "property": "relaxed structure and formation energy", "method": {"name": "r²SCAN+rVV10", "program": "our DFT code"}, "notes": ["A learned potential took the relaxation's first steps, and DFT finished it. No distortion of lower symmetry was looked for, except any that an order of spins or orbitals brings, so the crystal may be unstable against one.", "The values with spin–orbit coupling rest on a further run, with no atom moved. All the others leave it out. In our tests on six compounds, our DFT code and VASP differed by 0.01 eV per atom on average in the coupling's effect on the formation energy.", "The hull is built from a list of measured and predicted phases of these elements, in the same method. Most of those were relaxed by a learned potential and then loosely by DFT, which in a few left the potential's cell as it was.", "A label such as Rb1 counts that element's sites, in the structure's order.", "The formation energy is relative to bcc Rb, fcc In and solid I₂.", "Our list of phases has no other structure of this formula, so none was compared.", "The gap of a halide in r²SCAN+rVV10 is typically 25 to 35% too narrow, by our tests."], "structure": {"cell": {"a": 10.195, "b": 14.412, "c": 5.097}, "sites": [["Rb", "2a", 0, 0, 0], ["Rb", "4f", 0.25, 0.25, 0.5], ["In", "2b", 0.5, 0, 0], ["I", "4h", 0.2593, 0, 0.5], ["I", "4i", 0, 0.2551, 0]], "relaxed_in": "r²SCAN+rVV10", "before_relaxation": {"source": "a calculated one from the Alexandria database", "space_group": "Cmmm", "cell": {"a": 10.414, "b": 14.747, "c": 5.22}, "sites": [["Rb", "2a", 0, 0, 0], ["Rb", "4f", 0.25, 0.25, 0.5], ["In", "2b", 0.5, 0, 0], ["I", "4h", 0.2599, 0, 0.5], ["I", "4i", 0, 0.2557, 0]]}}, "values": {"formation_energy_eV_per_atom": -1.389, "energy_above_hull_meV_per_atom": 24, "cohesive_energy_eV_per_atom": 2.76, "band_gap_eV": 3.25, "gap_is_direct": false, "least_direct_gap_eV": 3.27, "density_g_per_cm3": 3.9, "volume_Å3_per_atom": 46.81, "magnetic_order": "none", "formation_energy_with_spin_orbit_eV_per_atom": -1.374, "band_gap_with_spin_orbit_eV": 3.17, "least_direct_gap_with_spin_orbit_eV": 3.17, "dimensions_of_bonding": 3, "is_polar": false, "nearest_neighbours_Å": {"In–I": 3.53, "Rb–I": 3.6}, "neighbours": {"Rb1": "6 I (4 at 3.67 and 2 at 3.68 Å) [RbI₆ octahedron]", "Rb2": "6 I (2 at 3.60 and 4 at 3.61 Å) [RbI₆ octahedron]", "In": "6 I (2 at 3.53 and 4 at 3.54 Å) [InI₆ octahedron]", "I1": "2 In at 3.54 Å and 4 Rb (2 at 3.60 and 2 at 3.67 Å)", "I2": "1 In at 3.53 Å and 5 Rb (4 at 3.61 and 1 at 3.68 Å)"}, "lowest_mixture_of_other_formulas": [{"formula": "RbI", "space_group": "Fm-3m", "share_of_atoms": 0.75, "formation_energy_eV_per_atom": -1.71, "structure_is_from": "the Materials Project"}, {"formula": "InI", "space_group": "Cmcm", "share_of_atoms": 0.25, "formation_energy_eV_per_atom": -0.522, "structure_is_from": "the Materials Project"}], "energy_above_that_mixture_meV_per_atom": 24}, "notes_on_the_results": {"notes": ["Through its 6 I, In shares edges with 2 In. That count leaves out Rb.", "The relaxed crystal is itself among the listed phases, one from Alexandria.", "No moments survive from a start with parallel spins.", "The band gap is indirect, from a point near k = (0, 0.09, 0.35) to the zone-boundary point k = (0.5, 0.5, 0). The least direct gap lies at the zone-boundary point k = (0.5, 0.5, 0). Here k is in the reciprocal axes of the conventional cell."], "on_the_method": {"known_error": "On compounds with a large volume per atom in our tests, it missed measured formation enthalpies by 0.06 eV per atom and volumes by 1.7% on average. Its competing phases and elements may have used any of our builds. Put on one zero, their energies agreed within 0.13 meV per atom in nine of ten, but about one magnetic run in fifty ended in another state."}}, "run_times": {"relaxation_and_ground_state": ["The learned potential PET-MAD, first guess at the structure, which DFT may not use (8 atoms): 7 s on 4 vCPUs (AMD EPYC).", "Our DFT code, r²SCAN+rVV10 single point, 2 runs (8 atoms): 8 s (16 k-points) and 13 s (32 k-points, spin-polarised) on 4 vCPUs (Intel Xeon).", "Our DFT code, r²SCAN+rVV10 relaxation (8 atoms, 32 k-points, 5 steps): 27 s on 4 vCPUs (Intel Xeon).", "Our DFT code, r²SCAN+rVV10 relaxation (8 atoms, 120 k-points, 2 steps): 9 s on 16 vCPUs (Intel Xeon).", "Our DFT code, r²SCAN+rVV10 single point with band energies, 2 runs (8 atoms, 32 k-points): 18 s (bands at 22 k-points) and 23 s (bands at 35 k-points) on 4 vCPUs (Intel Xeon).", "Our DFT code, r²SCAN+rVV10+SOC single point with band energies (8 atoms, 16 k-points, bands at 11 k-points): 6 s on 16 vCPUs (Intel Xeon).", "Together these used 10 vCPU-minutes."]}}